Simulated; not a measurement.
{"formula": "MgCd7Te8", "space_group": "F-43m", "property": "barrier to an atom's migration", "of": {"atom": "Te", "mechanism": "interstitial", "path": "the easiest"}, "method": {"name": "HSE06 in a supercell, on paths from nudged elastic bands in the learned potential PET-MAD", "program": "The DFT code, with UPET 0.3.1 and ASE 3.30 for the paths", "known_error": "In our tests on 21 barriers of charged defects in insulators, nearly all of them vacancies, HSE06 missed the measured one by 0.16 eV on average and was too low in 17, where r²SCAN missed by 0.13 eV; none of those defects was neutral."}, "notes": ["The barrier is the least energy, above the lowest form of one isolated interstitial, at which the hops that were found join into an endless path. The energy to make the interstitial, its binding to other defects, and zero-point motion are left out.", "The supercell has 64 atoms and repeats every 13.0 Å, with the crystal's lattice held. The supercell is neutral, but its interstitial may pass charge to the crystal's bands, and a real one may be charged. The lattice is r²SCAN+rVV10's, and HSE06's own could give another barrier. Nothing is added to HSE06 for the dispersion forces that the ground state's method has.", "HSE06 samples the supercell's whole zone with one special k-point.", "For such a defect a potential can be much farther from DFT than for a simple ion in a salt.", "An element's sites are numbered in the order in which the structure lists them.", "Fixed settings of the search for hops, unless a run says otherwise: BFGS relaxes the defect's forms to 0.015 eV/Å or for 150 steps, whichever comes first. A band starts with 5 to 9 images between its ends, and has springs of 1 eV/Å² and the improved tangent. FIRE moves it to 0.3 eV/Å or for 25 steps, and then, with its top image climbing and looser limits for the others, to 0.04 eV/Å or for 80 steps. A band that passes a resting place is split there. A top image that hasn't settled is then moved on its own, by BFGS. A hop is given up if its ends relax to other places, if over 0.12 eV/Å is left on its top image, or if an atom jumps over 2.2 Å between images. In a larger cell BFGS relaxes each form and saddle to 0.01 eV/Å or for 110 steps, with a saddle kept from moving along its band. Any band still running 120 minutes into the search is stopped, and so is any relaxation at 180 minutes.", "Fixed settings of DFT's correction of a hop: it takes up to 10 quasi-Newton steps, which start from the potential's force constants and move no atom over 0.2 Å. They end once the next is predicted to change the energy by under 0.02 eV, or 0.06 after the last that is allowed, and that change is added. A saddle whose first forces reach 0.15 eV/Å (rms) is also tested by a step off it, if any step is left. HSE06 takes its own such steps after the semilocal functional's, from that one's geometry and force constants wherever it has settled the cell.", "The values leave out spin–orbit coupling.", "The remaining notes are on the crystal's structure and ground state.", "The gap in r²SCAN+rVV10 is typically 20 to 30% too narrow, by our tests.", "With spin–orbit coupling a gap in r²SCAN+rVV10 is usually too narrow, so it needn't be nearer the real one than the gap without."], "caution": "Some of these results are doubtful; see the notes after them.", "values": {"barrier_eV": 0.27, "path_crosses_the_crystal": "along ⟨110⟩, or along a like direction in a separate row", "hops_calculated_in_DFT": [{"between": "form A and form D", "atoms_move_by_Å": [1.8, 1.46, 1.44], "saddle_above_the_lowest_form_eV": 0.27}, {"between": "form C and form C", "atoms_move_by_Å": [1.78, 1.45, 1.45], "saddle_above_the_lowest_form_eV": 0.34}, {"between": "form C and form C", "atoms_move_by_Å": [1.84, 1.48, 1.48], "saddle_above_the_lowest_form_eV": 0.36}], "energy_above_the_lowest_form_eV": {"form A": 0.0, "form D": 0.24, "form C": 0.25, "form B": 0.36}, "neighbours_of_the_atom_that_moves_farthest": {"at_the_limiting_saddle": "1 Cd at 2.67 Å, 2 more Cd at 3.49 Å and 1 Mg at 3.59 Å", "nearest_other_atom_there": "Te at 2.88 Å", "nearest_Cd_there_had_they_not_moved": "1.97 Å"}, "by_the_learned_potential_alone": {"barrier_without_size_correction_eV": 0.31, "energies_along_the_limiting_hop_without_size_correction_eV": [0.0, 0.1, 0.22, 0.3, 0.31, 0.26, 0.2], "limiting_hop_bows_by_Å": 0.2}}, "structure": {"cell": {"a": 13.013}, "sites": [["Mg", "4a", 0, 0, 0], ["Cd", "4b", 0.5, 0.5, 0.5], ["Cd", "24g", 0.0007, 0.25, 0.25], ["Te", "16e", 0.1236, 0.1236, 0.1236], ["Te", "16e", 0.625, 0.625, 0.625]], "relaxed_in": "r²SCAN+rVV10", "starting_structure": "an ordered model of a disordered alloy, made by putting other elements into a structure from the Materials Project or the Crystallography Open Database and relaxing it with the learned potential PET-OMat"}, "ground_state": {"method": "r²SCAN+rVV10", "program": "dft", "energy_above_hull_meV_per_atom": 1, "magnetic_order": "none"}, "notes_on_the_results": {"notes": ["The potential's own values, the hops' lengths and the neighbours at the saddle come from structures that the learned potential PET-MAD relaxed and DFT didn't. The potential was trained on r²SCAN.", "As the potential relaxes it in this supercell, without DFT, the interstitial can rest in several forms. Form A is a pair of Te atoms 2.79 Å apart, in place of one on a site of Te1. Form B, which is 0.14 eV higher, is a pair of Te atoms 2.79 Å apart, in place of one on a site of Te1. Form C, which is 0.19 eV higher, is a pair of Te atoms 2.79 Å apart, in place of one on a site of Te2. Form D, which is 0.20 eV higher, is a pair of Te atoms 2.79 Å apart, in place of one on a site of Te2.", "For the lowest interstitial, the limiting saddle, the other forms and the other saddles, DFT's energy is that of a structure which the potential relaxed and DFT didn't, since DFT's forces on it were already small.", "The barrier isn't corrected for the strain between the defect and its periodic copies, which is often worth 0.1 eV. The potential's correction, from a cell of 256 atoms (22.5 Å), wasn't applied, since the potential is too far from HSE06 here.", "For comparison, r²SCAN+rVV10 by the DFT code puts the limiting saddle 0.26 eV above the same form of the interstitial, in the same supercell, where HSE06 has 0.27. The semilocal functional's forces were already small for the interstitial and the saddle, which it left as the potential had relaxed them.", "The interstitial and the saddle were both started with a spin, and ended with none.", "On the interstitial and the saddle as the potential had relaxed them, HSE06 found forces of 0.03 and 0.04 eV/Å (rms), so small that the gain from relaxing was only estimated.", "HSE06's barrier was sought only for the easiest path. In the semilocal functional, the easiest path takes 0.26 eV, and joining hops into one network in all three directions takes 0.53 eV, by a calculation that rests partly on structures which only the potential relaxed.", "In the supercell the potential has 0.31 eV for the saddle that limits its own easiest path, and on the same structures, with no atom moved, a second potential, PET-OMat, has 0.26 eV.", "The search follows a limited number of forms and hops, and can miss a lower path. Of 40 candidate hops, 21 were followed to a saddle, and 10 of those proved to be several hops in a row.", "The remaining notes are on the crystal's structure and ground state.", "The ground state's band edges weren't searched for again with spin–orbit coupling, so its gap with that may be too wide."]}, "run_times": {"this_property": ["HSE06 single point (16 atoms, 2×2×2 k-mesh): 15 s on 16 vCPUs (AMD EPYC).", "HSE06 single point, 7 runs (65 atoms, 1 k-point, spin-polarised): 2.6 to 3.6 min each on 32 vCPUs (AMD EPYC), summing to 23 min.", "r²SCAN+rVV10 single point (16 atoms, 2×2×2 k-mesh): 19 s on 4 vCPUs (Intel Xeon).", "r²SCAN+rVV10 single point, 7 runs (65 atoms, 1 k-point, spin-polarised): 32 to 42 s each on 16 vCPUs (AMD EPYC), summing to 4.6 min.", "The learned potential PET-MAD, relaxations and nudged elastic bands for an interstitial's hops (65 atoms, at least 21 paths, minima and saddles relaxed again with 257 atoms): 25 min on 16 vCPUs (Intel Xeon).", "The learned potential PET-MAD, finite-difference Hessian to precondition DFT's steps, 7 runs (65 atoms): 38 to 68 s each on 4 vCPUs, summing to 6.7 min.", "Together these used 20 vCPU-hours."]}}